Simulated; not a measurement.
{"formula": "CeCu2Si2", "space_group": "I4/mmm", "property": "relaxed structure and ground state", "method": {"name": "vdW-DF3-opt2", "program": "VASP 6.6.1", "in_general": "The crystal is relaxed with density functional theory in VASP, a plane-wave PAW code, using vdW-DF3-opt2, a nonlocal van der Waals functional, with spin. DFT starts from a learned potential's guess (PET-MAD or PET-OMat) where that lies near the starting structure, and from the starting structure too where the guess goes far. A few collinear magnetic orders are tried wherever a moment survives, and the relaxation keeps the starting symmetry unless such an order lowers it. All this is at 0 K, for perfectly ordered crystals, without zero-point energy, spin–orbit coupling or a Hubbard U. VASP gives the energies, forces and stresses, and our own optimiser moves the atoms and the cell, with the stress corrected for the finite cutoff.", "caveats": ["A partly filled f shell can have several states, which VASP didn't search, so this one may not be the lowest. We haven't tested this functional against measurements on such crystals."]}, "notes": ["Ce's 4f electrons are in the valence. Functionals often place such levels poorly, and we haven't tested vdW-DF3-opt2 on them.", "A partly filled f shell can have several states, which VASP didn't search, so this one may not be the lowest. We haven't tested this functional against measurements on such crystals."], "values": {"volume_Å3_per_atom": 16.18, "density_g_per_cm3": 6.64, "formation_energy_eV_per_atom": -0.567, "band_gap_eV": 0.0, "magnetic_order": "antiferromagnetic", "net_spin_moment_μB_per_formula_unit": 0.0, "largest_atomic_spin_moment_μB": 0.45}, "structure": {"cell": {"a": 4.072, "c": 9.762}, "sites": [["Ce", "2a", 0, 0, 0], ["Cu", "4d", 0, 0.5, 0.25], ["Si", "4e", 0, 0, 0.379]], "relaxed_in": "vdW-DF3-opt2", "starting_structure": "a measured one from the Crystallography Open Database", "before_relaxation": {"space_group": "I4/mmm", "cell": {"a": 4.092, "c": 9.91}, "sites": [["Ce", "2a", 0, 0, 0], ["Cu", "4d", 0, 0.5, 0.25], ["Si", "4e", 0, 0, 0.3794]]}}, "measured": ["Measured at 198 K: a = 4.092 Å and c = 9.910 Å (Cao et al., Crystal Growth & Design, 2011; COD 4500157). The relaxed volume is 2.5% smaller. In the measured cell, the relaxed fractional coordinates put every atom within 0.01 Å of its measured place."], "notes_on_the_results": {"notes": ["Relaxed CeCu₂Si₂: space group I4/mmm, 5 atoms in the primitive cell, 16.18 Å³ per atom, 6.64 g/cm³", "Neighbours: Ce has 8 Si at 3.11 Å and 8 Cu at 3.18 Å [2 more Si at 3.70 Å]. Cu has 4 Si at 2.39 Å, 4 Cu at 2.88 Å and 4 Ce at 3.18 Å. Si has 1 Si at 2.36 Å, 4 Cu at 2.39 Å and 4 Ce at 3.11 Å [1 more Ce at 3.70 Å].", "Formation energy: −0.567 eV per atom, from fcc Ce (space group Fm-3m), fcc Cu (space group Fm-3m) and Si (space group Fd-3m).", "Magnetism: undecided, since the lowest states are too close to rank with confidence. One has a net moment of 0.3 μB per formula unit, and the results here are for another, which is antiferromagnetic, with no net moment. Spins are parallel out to 4.07 Å, and opposed in all of the Ce–Ce pairs at 5.67 Å and in none at 5.76 Å. The spins form alternating (001) layers, 4.9 Å apart. The moments within atomic spheres, whose radii are about 0.4 of each atom's shortest bond and so grow with it, are Ce ±0.45 μB. DFT often gives a metal weak moments that the real one lacks, so these may not be real.", "This is the lowest state found from five collinear starts. On the structure relaxed from parallel spins, rougher runs with fewer k-points give the states these energies in meV per Ce, by the share of Ce–Ce pairs that are opposed: this order (none at 4.07 Å and all at 5.67 Å), −4.8; half at 4.07 Å and half at 5.67 Å, −3.3; no moments, −1.6; all at 4.07 Å and half at 5.67 Å (0.3 μB on Ce), −1.1; parallel (0.3 μB on Ce), 0. With the full k-points, and relaxed only where that promised a gain, this state lies 3.9 meV per Ce below parallel spins. This order promised next to none, so its structure is the one to which the parallel start relaxed.", "Band gap (vdW-DF3-opt2): none, so it is a metal. The density of states at the Fermi level, averaged over about 0.1 eV, is 0.87 per eV per atom."]}, "run_times": {"this_calculation": ["VASP, vdW-DF3-opt2 single point, 8 runs: from 35 s (5 atoms, 75 k-points, spin-polarised, light settings) to 5.8 min (10 atoms, 144 k-points, spin-polarised, light settings) on 16 vCPUs, summing to 19 min.", "The learned potential PET-OMat, finite-difference Hessian to precondition DFT's relaxation (5 atoms): 11 s on 4 vCPUs (Intel Xeon).", "VASP, vdW-DF3-opt2 relaxation (5 atoms, 243 k-points, spin-polarised, 4 steps): 4.0 min on 16 vCPUs (Intel Xeon).", "VASP, vdW-DF3-opt2 single point with band energies (10 atoms, 288 k-points, bands at 91 k-points, spin-polarised): 4.1 min on 16 vCPUs (Intel Xeon).", "Together these used 7.1 vCPU-hours."]}}